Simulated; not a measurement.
{"material": "amorphous SiO₂/largely crystalline HfO₂ with an oxide layer of 50% Ba and 50% La, at 3.6×10¹⁴ cations/cm²", "family": "thinner and thicker dipole layers between amorphous silica and largely crystalline hafnia", "design": {"dopant": "La", "codopant": "Ba", "share": 50, "cations": 4}, "added_cations_1e14_per_cm2": {"Ba": 1.81, "La": 1.81}, "method": "Learned potentials made this structure. NEP89 quenched the two films, and PET-MAD relaxed them, and then, with every mass set to 25 u, melted the middle of the stack at 5000 K, held it at 3200 K for 4.5 ps, cooled it to 1400 K in 9 ps and then to 100 K, and relaxed it. r²SCAN at 500 eV (PAW, Γ point, dipole correction) then relaxed it for up to 12 steps, towards 0.12 eV/Å. Atoms tagged 0 stayed where the potentials put them, and those tagged 2 moved as one body. The undoped stacks' and crystalline oxides' values were calculated beforehand in the DFT code, with the same PAW files. A threshold shift is the vacuum step of a blank, which is the same stack with a layer of HfO₂, less this stack's. The blank's layer has as many cations as this one. What HSE06 adds to the blank is taken from a blank with eight. No cell was tested for whether bonds still join the silica to the hafnia.", "check_against_measurements": "At this dose the method failed its check. With La, Al and Y, mean shifts from the blank were 0.165 V off, where predicting no shift gives 0.166, though the three came out in the measured order. From the stack with no layer, which wasn't the check's zero, they were 0.05 V off. The measured values were interpolated or scaled from other doses, and the other elements and quantities are unchecked at this one. No measured shift was compared for Ba. Measured with La alone, in other stacks: −55 mV for each 10¹⁴/cm² (Suarez-Segovia et al., IEEE Electron Device Letters), and −0.35 V from a cap of unknown dose (Sato et al., VLSI Symposium 2008).", "limits": "There is no silicon channel, gate metal or fixed charge, and the layer was put at the interface by hand. The potentials have no explicit long-range electrostatics. PET-MAD's energies favour large dipoles more than r²SCAN's do, so it probably exaggerates differences between layers. The slab's free faces can set its gap. The melt's height is fixed by an assumed volume for each oxide, which the added thickness mostly repeats.", "note": "This is one small glass. Its step scatters from glass to glass by 0.6 to 1.2 V, depending on the layer, so only the mean of many is a prediction. A state's shares are as the DFT code divides it among the atoms, and another division would give other shares.", "zero_of_the_shifts": "The blank only adds HfO₂ to HfO₂, which should shift nothing, yet its vacuum step lies 0.21 ± 0.05 V from that of the stack with no layer, for an unknown cause. So the zero of these shifts is unsure by about that much, and those from the blank were mostly more negative than the measured ones.", "threshold_shift_of_all_cells_V": {"mean": -0.642, "standard_error": 0.069, "cells": 128, "mean_from_the_stack_with_no_layer": -0.429}, "r2SCAN": {"vacuum_step_hafnia_less_silica_eV": -1.517, "slab_gap_eV": 3.848, "highest_filled_state_shares": {"O": 0.94, "Si": 0.01, "Hf": 0.03, "Ba": 0.0, "La": 0.01}, "lowest_empty_state_shares": {"O": 0.41, "Si": 0.0, "Hf": 0.58, "Ba": 0.01, "La": 0.0}, "threshold_shift_V": 0.126, "largest_force_left_eV_per_angstrom": 0.09, "dopants": {"Ba": {"effective_coordination_number": 6.47, "oxygen_bond_angstrom": 2.82, "share_of_its_oxygens_on_Si": 0.62, "share_of_its_oxygens_on_Hf": 0.69}, "La": {"effective_coordination_number": 5.74, "oxygen_bond_angstrom": 2.416, "share_of_its_oxygens_on_Si": 0.55, "share_of_its_oxygens_on_Hf": 0.64}}, "Si_O_Si_bridges": 42, "oxygens_on_one_Si": 12, "O_O_bonds": 0}, "structure_from_the_learned_potentials": {"cell_angstrom": [10.5, 10.5, 29.0], "elements": "O O O O O O O O O O Si O O Si O Si O Si Si Si O O Si O Si Si O O O O O O O O O Si Si Si Si O O O O Si Si Si Si O O O O O O Si O Si Si Si O Si Si O O O Si O O O O O O O O O Hf O O Hf O O O O Hf Hf O Hf Hf O O O O O O O Hf Hf Hf O O O Hf O O O O Hf O O O O O Hf Hf O O O O Hf O O O Hf Hf O O Hf Hf O O O Hf O Hf O O Hf Hf O Hf O Hf O O O O O O O O Ba La Ba La", "tags": "111111010110011001101100110001111110100000001100101011010100010101000000212212122222111121121111122112211112221212222211212122112222211111212211111111111", "positions_angstrom": [[1.835, 5.449, 12.229], [3.16, 7.705, 13.261], [7.74, 5.314, 13.602], [1.261, 0.621, 10.543], [0.109, 8.05, 12.225], [8.124, 8.55, 13.05], [4.453, 9.65, 7.202], [10.366, 0.807, 13.92], [8.537, 1.467, 6.753], [8.465, 7.324, 10.775], [3.13, 4.599, 11.811], [7.376, 3.233, 5.44], [0.946, 4.693, 7.442], [4.376, 3.017, 14.165], [5.708, 0.238, 11.069], [6.876, 3.673, 9.363], [5.668, 2.308, 6.965], [5.63, 0.544, 12.669], [1.564, 2.246, 10.81], [7.638, 4.477, 6.481], [7.423, 4.816, 10.356], [6.988, 2.128, 9.846], [7.037, 1.801, 6.225], [3.736, 7.984, 9.26], [1.871, 2.775, 16.049], [10.413, 10.319, 9.98], [4.227, 7.091, 6.854], [0.634, 2.072, 7.033], [2.06, 8.692, 7.335], [9.306, 9.932, 11.098], [3.844, 4.314, 13.281], [3.965, 5.534, 10.717], [9.224, 3.302, 13.609], [9.59, 5.111, 11.594], [10.175, 5.824, 14.082], [10.15, 5.696, 7.465], [9.106, 8.464, 11.776], [1.544, 3.213, 7.771], [5.978, 0.838, 9.612], [6.539, 0.26, 5.848], [0.088, 8.867, 9.167], [5.784, 6.479, 8.83], [7.687, 3.846, 7.979], [4.573, 2.698, 8.091], [4.663, 8.142, 12.859], [4.674, 6.865, 10.043], [0.469, 8.68, 7.585], [9.09, 5.178, 6.34], [5.175, 7.697, 11.369], [5.279, 3.87, 9.005], [4.734, 9.753, 13.18], [10.352, 9.984, 6.81], [0.565, 2.583, 12.042], [0.092, 2.336, 13.586], [9.738, 0.863, 8.94], [9.25, 4.881, 13.154], [5.798, 6.813, 7.223], [8.75, 5.78, 10.377], [4.536, 1.378, 9.047], [9.944, 0.983, 7.339], [3.575, 8.362, 7.672], [5.617, 7.485, 14.0], [6.461, 5.6, 6.394], [2.922, 3.048, 11.298], [6.073, 9.755, 7.064], [4.721, 1.824, 13.139], [9.519, 5.755, 8.959], [6.605, 8.215, 6.913], [3.15, 3.108, 7.43], [6.627, 10.364, 8.48], [1.504, 2.949, 9.359], [10.481, 7.232, 7.068], [4.741, 1.308, 21.743], [2.956, 0.059, 19.892], [1.239, 8.029, 23.132], [1.236, 9.283, 21.549], [8.053, 2.088, 18.773], [6.487, 5.445, 22.032], [6.451, 10.474, 19.874], [1.241, 6.558, 21.745], [6.487, 4.07, 23.502], [8.235, 9.285, 21.549], [9.988, 5.446, 22.032], [4.74, 2.778, 23.134], [0.775, 6.305, 17.785], [1.164, 4.722, 18.851], [1.495, 9.346, 19.474], [10.002, 10.311, 19.817], [8.238, 6.56, 21.742], [9.991, 5.267, 19.951], [5.18, 2.648, 18.558], [1.241, 4.032, 21.552], [6.674, 5.074, 19.886], [8.867, 8.148, 15.576], [6.318, 1.107, 17.981], [4.66, 9.166, 19.381], [9.901, 1.257, 17.895], [2.99, 1.63, 23.56], [2.988, 4.071, 23.51], [0.993, 3.12, 14.711], [8.572, 3.875, 19.458], [9.984, 1.631, 23.559], [2.99, 6.881, 23.56], [0.65, 9.457, 17.601], [6.634, 1.471, 16.112], [10.428, 7.756, 16.789], [8.154, 4.748, 17.73], [6.488, 9.321, 23.508], [8.239, 1.313, 21.734], [4.738, 6.56, 21.741], [10.434, 3.024, 18.8], [9.986, 0.195, 22.033], [4.788, 4.339, 19.376], [6.487, 6.879, 23.559], [9.988, 6.881, 23.558], [4.744, 9.284, 21.547], [4.735, 4.033, 21.551], [2.988, 0.195, 22.032], [8.215, 10.316, 17.715], [5.45, 3.779, 15.068], [1.237, 1.308, 21.749], [8.135, 9.22, 19.364], [4.74, 8.029, 23.132], [2.919, 5.005, 19.826], [2.989, 9.322, 23.501], [8.238, 2.779, 23.128], [7.539, 7.124, 14.416], [5.052, 5.683, 17.978], [8.238, 4.037, 21.546], [6.493, 1.628, 23.557], [8.237, 8.03, 23.133], [9.987, 4.073, 23.504], [6.491, 0.193, 22.032], [4.839, 10.16, 17.693], [1.353, 1.464, 16.862], [1.229, 6.979, 13.366], [7.001, 6.39, 18.095], [9.256, 1.913, 16.226], [1.238, 2.781, 23.136], [6.34, 8.001, 19.216], [2.989, 5.443, 22.037], [9.983, 9.322, 23.504], [2.972, 8.117, 19.052], [6.772, 6.444, 16.138], [7.049, 0.732, 13.326], [8.773, 7.61, 18.347], [2.092, 4.016, 17.064], [1.318, 7.749, 15.296], [3.294, 2.363, 15.259], [4.034, 5.922, 15.695], [8.413, 0.044, 14.915], [2.853, 10.119, 15.704], [7.614, 3.54, 15.684]]}, "structure_after_r2SCAN": {"cell_angstrom": [10.5, 10.5, 29.0], "elements": "O O O O O O O O O O Si O O Si O Si O Si Si Si O O Si O Si Si O O O O O O O O O Si Si Si Si O O O O Si Si Si Si O O O O O O Si O Si Si Si O Si Si O O O Si O O O O O O O O O Hf O O Hf O O O O Hf Hf O Hf Hf O O O O O O O Hf Hf Hf O O O Hf O O O O Hf O O O O O Hf Hf O O O O Hf O O O Hf Hf O O Hf Hf O O O Hf O Hf O O Hf Hf O Hf O Hf O O O O O O O O Ba La Ba La", "tags": "111111010110011001101100110001111110100000001100101011010100010101000000212212122222111121121111122112211112221212222211212122112222211111212211111111111", "positions_angstrom": [[1.995, 5.259, 12.189], [3.378, 7.636, 13.147], [7.951, 5.086, 13.493], [1.364, 0.573, 10.436], [0.293, 7.961, 12.156], [8.318, 8.434, 13.04], [4.453, 9.65, 7.202], [10.715, 0.616, 13.821], [8.537, 1.467, 6.753], [8.583, 7.23, 10.824], [3.318, 4.473, 11.738], [7.376, 3.233, 5.44], [0.946, 4.693, 7.442], [4.628, 2.855, 14.036], [5.816, 0.105, 11.012], [6.876, 3.673, 9.363], [5.668, 2.308, 6.965], [5.916, 0.41, 12.603], [1.737, 2.174, 10.742], [7.638, 4.477, 6.481], [7.442, 4.796, 10.37], [6.976, 2.13, 9.857], [7.037, 1.801, 6.225], [3.736, 7.984, 9.26], [2.217, 2.477, 15.92], [10.46, 10.321, 9.96], [4.227, 7.091, 6.854], [0.634, 2.072, 7.033], [2.06, 8.692, 7.335], [9.422, 9.885, 11.124], [4.066, 4.158, 13.183], [4.066, 5.524, 10.705], [9.502, 3.122, 13.563], [9.73, 4.918, 11.477], [10.37, 5.685, 13.944], [10.15, 5.696, 7.465], [9.28, 8.386, 11.749], [1.544, 3.213, 7.771], [5.978, 0.838, 9.612], [6.539, 0.26, 5.848], [0.088, 8.867, 9.167], [5.784, 6.479, 8.83], [7.687, 3.846, 7.979], [4.573, 2.698, 8.091], [4.908, 8.035, 12.818], [4.712, 6.874, 10.026], [0.469, 8.68, 7.585], [9.09, 5.178, 6.34], [5.35, 7.678, 11.295], [5.279, 3.87, 9.005], [5.044, 9.634, 13.21], [10.352, 9.984, 6.81], [0.848, 2.495, 12.041], [0.38, 2.168, 13.56], [9.738, 0.863, 8.94], [9.471, 4.685, 13.051], [5.798, 6.813, 7.223], [8.807, 5.694, 10.387], [4.536, 1.378, 9.047], [9.944, 0.983, 7.339], [3.575, 8.362, 7.672], [5.852, 7.287, 13.912], [6.461, 5.6, 6.394], [3.142, 2.946, 11.144], [6.073, 9.755, 7.064], [5.059, 1.74, 12.973], [9.519, 5.755, 8.959], [6.605, 8.215, 6.913], [3.15, 3.108, 7.43], [6.627, 10.364, 8.48], [1.504, 2.949, 9.359], [10.481, 7.232, 7.068], [5.184, 0.887, 21.533], [3.383, -0.362, 19.68], [1.682, 7.608, 22.922], [1.679, 8.862, 21.339], [8.437, 1.735, 18.615], [6.93, 5.023, 21.822], [6.875, 10.097, 19.672], [1.684, 6.136, 21.535], [6.93, 3.648, 23.292], [8.678, 8.864, 21.34], [10.431, 5.025, 21.822], [5.183, 2.356, 22.924], [1.205, 5.98, 17.629], [1.583, 4.38, 18.692], [1.927, 8.918, 19.258], [10.43, 9.924, 19.624], [8.681, 6.139, 21.532], [10.401, 4.915, 19.755], [5.574, 2.262, 18.35], [1.684, 3.61, 21.342], [7.094, 4.673, 19.687], [9.208, 7.874, 15.44], [6.723, 0.735, 17.8], [5.09, 8.778, 19.172], [10.286, 0.944, 17.697], [3.433, 1.208, 23.35], [3.431, 3.649, 23.301], [1.266, 2.958, 14.687], [8.984, 3.522, 19.246], [10.427, 1.21, 23.35], [3.433, 6.46, 23.35], [1.064, 9.082, 17.406], [6.978, 1.151, 15.934], [10.767, 7.409, 16.636], [8.559, 4.419, 17.522], [6.931, 8.9, 23.298], [8.682, 0.892, 21.524], [5.182, 6.138, 21.531], [10.835, 2.688, 18.611], [10.429, -0.226, 21.823], [5.196, 3.945, 19.18], [6.93, 6.457, 23.349], [10.431, 6.46, 23.348], [5.187, 8.863, 21.337], [5.178, 3.611, 21.341], [3.431, -0.226, 21.822], [8.626, 9.973, 17.509], [5.652, 3.592, 15.013], [1.68, 0.886, 21.539], [8.57, 8.874, 19.164], [5.183, 7.608, 22.922], [3.35, 4.639, 19.649], [3.432, 8.901, 23.291], [8.681, 2.358, 22.918], [7.802, 6.896, 14.313], [5.458, 5.314, 17.822], [8.681, 3.616, 21.336], [6.936, 1.207, 23.347], [8.68, 7.608, 22.923], [10.43, 3.651, 23.294], [6.934, -0.229, 21.822], [5.292, 9.752, 17.478], [1.709, 1.141, 16.691], [1.449, 6.846, 13.233], [7.386, 6.038, 17.944], [9.594, 1.663, 16.085], [1.681, 2.359, 22.926], [6.773, 7.632, 19.066], [3.432, 5.021, 21.827], [10.426, 8.901, 23.295], [3.422, 7.719, 18.812], [7.085, 6.199, 16.015], [7.367, 0.582, 13.18], [9.185, 7.252, 18.176], [2.532, 3.669, 16.962], [1.672, 7.43, 15.17], [3.565, 2.056, 15.041], [4.262, 5.764, 15.654], [8.737, -0.214, 14.765], [3.188, 9.794, 15.488], [7.852, 3.265, 15.534]]}, "run_times": ["melt and quench of 2 cells with the learned potential PET-MAD, 64 runs (153 atoms): 1,863 to 4,908 s each on 4 vCPUs (AMD EPYC, Intel Xeon).", "r²SCAN relaxation, 128 runs (153 atoms): 119 to 816 s each on 16 vCPUs (AMD EPYC, Intel Xeon).", "HSE06 single point, 4 runs (153 atoms): 329 to 444 s each on 16 vCPUs (AMD EPYC)."]}